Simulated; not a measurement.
{"formula": "Pt3Sb2", "space_group": "P-3m1", "property": "band gap", "method": {"name": "HSE06, without phonons or spin–orbit coupling, but for the values that name the coupling", "program": "dft", "known_error": "In our tests HSE06 closed several narrow gaps, of up to 0.3 eV, and an optical one of 0.75 eV. A zero can also be false where the real crystal has a lower symmetry."}, "values": {"band_gap_eV": 0.0, "band_gap_with_spin_orbit_eV": 0.0}, "structure": {"cell": {"a": 4.47, "c": 5.778}, "sites": [["Pt", "1a", 0, 0, 0], ["Pt", "2d", "1/3", "2/3", 0.2158], ["Sb", "2d", "1/3", "2/3", 0.7086]], "relaxed_in": "r²SCAN", "starting_structure": "a calculated one from the Alexandria database"}, "ground_state": {"method": "r²SCAN", "program": "dft", "energy_above_hull_meV_per_atom": 90, "band_gap_eV": 0.0, "band_gap_with_spin_orbit_eV": 0.0, "magnetic_order": "none"}, "notes_on_the_results": {"notes": ["When HSE06 is made self-consistent with spin–orbit coupling, there is still no gap.", "The remaining notes are on the crystal's structure and ground state.", "The crystal lies 90 meV per atom above another structure of this formula, one from our own calculations in space group R32.", "Another structure of this formula, one from the Materials Project in space group Ibam, lies 82 meV per atom below the crystal."]}, "run_times": {"this_property": ["HSE06 single point with band energies (5 atoms, 144 k-points, bands at 2 k-points): 13 s on 16 vCPUs (AMD EPYC).", "r²SCAN+SOC single point with band energies (5 atoms, 288 k-points, with a search for the band edges over many further k-points): 6 s on 16 vCPUs (AMD EPYC).", "HSE06+SOC single point (5 atoms, 144 k-points): 63 s on 16 vCPUs (Intel Xeon).", "Together these used 22 vCPU-minutes."]}}